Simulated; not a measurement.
{"formula": "Mg2AgBi", "space_group": "P4/mmm", "property": "electric field gradients and quadrupole couplings", "method": {"name": "r²SCAN", "program": "dft", "known_error": "In our tests on 74 crystals, 83 quadrupole couplings of various elements lay typically 10% from the measured ones, and within 25% four times in five, though small ones can be far off."}, "notes": ["The gradients are for atoms at rest. Vzz is the tensor's principal value of largest size. A coupling is the size of eQVzz/h, for the isotope's tabulated quadrupole moment Q (Stone, IAEA, INDC(NDS)-0833, 2021, and for Bi arXiv:2503.19488). The gradients are calculated with harder PAW data than usual, which can change the gradients at elements other than Bi by about a tenth.", "Spin–orbit coupling is left out, which can move the gradients at and beside Bi. In our tests it moved some heavy elements' by next to nothing, and Bi's in Bi₂Se₃ by over half."], "caution": "Some of these results are doubtful; see the notes after them.", "structure": {"cell": {"a": 3.435, "c": 7.573}, "sites": [["Mg", "2g", 0, 0, 0.2031], ["Ag", "1c", 0.5, 0.5, 0], ["Bi", "1d", 0.5, 0.5, 0.5]], "relaxed_in": "r²SCAN", "starting_structure": "a calculated one from the Alexandria database"}, "values": {"sites": {"Mg": {"Vzz_1e21_V_per_m2": 0.45, "asymmetry": 0.0, "isotope": "25Mg", "quadrupole_coupling_size_MHz": 2.16, "highest_NQR_line_MHz": 0.648}, "Ag": {"Vzz_1e21_V_per_m2": 5.64, "asymmetry": 0.0}, "Bi": {"Vzz_1e21_V_per_m2": -15.7, "asymmetry": 0.0, "Vzz_axis": "along c", "isotope": "209Bi", "quadrupole_coupling_size_MHz": 160, "highest_NQR_line_MHz": 26.7}}}, "ground_state": {"method": "r²SCAN", "program": "dft", "energy_above_hull_meV_per_atom": 156, "magnetic_order": "none"}, "notes_on_the_results": {"notes": ["By Löwdin's projections, Bi's p orbital along the axis of Vzz holds 1.51 electrons, and the two across it 1.24 each on average. These counts move charge from anions to cations, so they compare only between sites with like neighbours, and to about 0.03 electron. In our tests such counts followed large changes of a gradient, but not always those of about 10%.", "At Mg and Ag, a coarser mesh of k-points may change the gradient by up to a quarter, or by 0.04 × 10²¹ V/m² where it is small."]}, "run_times": {"this_property": ["r²SCAN single point with electric field gradients (4 atoms, 11,520 k-points, 800 eV cutoff): 17 s on 16 vCPUs (AMD EPYC).", "r²SCAN single point with electric field gradients (4 atoms, 4,536 k-points, 800 eV cutoff): 30 s on 4 vCPUs (AMD EPYC).", "r²SCAN single point (4 atoms, 2,352 k-points): 24 s on 4 vCPUs (Intel Xeon).", "Together these used 8.1 vCPU-minutes."]}}